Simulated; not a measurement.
{"formula": "CrMn5Co6", "space_group": "Immm", "property": "plasma frequency and Fermi velocity", "method": {"name": "r²SCAN", "program": "The DFT code and BoltzTraP2 26.3.1", "known_error": "In our tests on 28 metals, its plasma frequencies missed the measured ones by 13% in the median and were mostly too high, most of all in the magnets Fe and FeSn, at 1.7 and 2.6 times the measured."}, "notes": ["BoltzTraP2 interpolated the bands from 1734 irreducible k-points. The sums over the Fermi surface are at 300 K, without spin–orbit coupling. The plasma frequency is Drude's, unscreened. All electrons are taken to have one mean free path λ, which isn't calculated. Correlations that make electrons heavier are left out.", "These are the figures of the magnetic order that is given, and can change much with that order.", "The remaining notes are on the crystal's structure and ground state.", "r²SCAN puts the magnetic metals Cr, Fe and Co too low in energy beside many of their compounds, so one that has been made can seem unstable, most of all where that element is among its competing phases.", "r²SCAN can give a metal moments that are too large, or that the real one lacks, and can choose the wrong order.", "r²SCAN's large moments on Mn made several metals' volumes over 5% too large in our tests."], "values": {"plasma_frequency_eV": 3.13, "rms_fermi_velocity_1e5_m_per_s": 3.01, "resistivity_times_mean_free_path_1e-16_ohm_m2": 17.0, "lowest_plasma_frequency_eV": 2.99, "highest_plasma_frequency_eV": 3.3, "resistivity_times_mean_free_path_along_best_axis_1e-16_ohm_m2": 14.9, "resistivity_times_mean_free_path_along_worst_axis_1e-16_ohm_m2": 19.8, "spin_polarisation_of_current_percent": 76}, "structure": {"cell": {"a": 4.056, "b": 5.743, "c": 12.13}, "sites": [["Cr", "2a", 0, 0, 0], ["Mn", "2d", 0.5, 0, 0.5], ["Mn", "4i", 0, 0, 0.3336], ["Mn", "4j", 0.5, 0, 0.1695], ["Co", "4h", 0, 0.2564, 0.5], ["Co", "8l", 0, 0.2458, 0.1638]], "relaxed_in": "r²SCAN", "starting_structure": "a calculated one from the Alexandria database"}, "ground_state": {"method": "r²SCAN", "program": "dft", "energy_above_hull_meV_per_atom": 78, "magnetic_order": "ferrimagnetic"}, "notes_on_the_results": {"notes": ["The plasma frequency is 3.30 eV along a, 3.11 along b and 2.99 along c, with a root mean square of 3.13.", "The resistivity times λ is 14.9 × 10⁻¹⁶ Ω m² along a, 16.9 along b and 19.8 along c, with a harmonic mean of 17.0.", "The mean plasma frequency is 2.94 eV for the majority spin and 1.09 eV for the minority spin, which add in squares. In these sums the two spins have 0.35 and 0.14 states per eV and atom, with root-mean-square velocities of 3.34 and 1.97 × 10⁵ m/s. With one relaxation time, the current's spin polarisation is 76%, in favour of the majority spin."]}, "run_times": {"this_property": ["r²SCAN single point with band energies, 13 runs (12 atoms, 576 k-points, spin-polarised): from 16 s (bands at 98 k-points) to 96 s (bands at 320 k-points) on 16 vCPUs, summing to 9.3 min.", "BoltzTraP2, band interpolation and Boltzmann transport, 4 runs (12 atoms): from 7 s (19 bands, 249 irreducible k-points) to 21 s (20 bands, 1,734 irreducible k-points) on 4 vCPUs (Intel Xeon), summing to 44 s.", "Together these used 2.5 vCPU-hours."]}}